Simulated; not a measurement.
{"formula": "ZnTi(BO3)2", "space_group": "P2_1/c", "property": "lattice thermal conductivity", "of": {"temperature_K": 600}, "method": {"name": "the phonons' Boltzmann equation with three-phonon, four-phonon and isotope scattering, and wave-like tunnelling between branches, on forces from r²SCAN", "program": "The DFT code, phono3py 4.13 and FourPhonon 1.3, with our own scripts for the force constants", "known_error": "In our test of r²SCAN near 300 K on 7 crystals with such strongly damped phonons, it was typically a factor of 1.4 from the measured value, and mostly too low."}, "notes": ["The crystal is taken as perfectly ordered, and any mixing of its elements on one kind of site, as in a solid solution, would usually lower the conductivity, and greatly if their masses differ widely.", "The conductivity is a mean over directions, for the perfect lattice as it is at 0 K, whether or not that survives to this temperature.", "The force constants were fitted to the forces in 70 randomly displaced supercells, with Born charges found by perturbation theory with r²SCAN.", "The strongest bonds set the cubic forces' share, which says little of a loosely held atom.", "The carriers' medians are weighted by the heat that each mode carries, and that of the free path needn't be the product of the other two. These medians follow whichever modes still carry the heat, so more scattering can raise them.", "Branches are counted from the lowest at each wavevector.", "The phonons' mesh has 315 wavevectors, and a listed mode's share of the heat is that of all its equivalent wavevectors together. The modes nearest Γ also stand for the longer waves that the mesh misses, so their shares, and those of the lowest frequencies, depend on the mesh. The four-phonon rates are sampled at random, so the lifetime and share of a mode that is scattered mostly that way can be far off.", "Tunnelling between branches is in the conductivity, and is left out of the shares of the heat and of the medians.", "An element's sites are numbered in the order in which the structure lists them.", "Wavevectors q are in the reciprocal axes of the conventional cell.", "The remaining notes are on the crystal's structure and ground state.", "In a wide-gap oxide of Ti, V, Nb, Ta, Mo or W, the gap in r²SCAN is typically 0 to 15% below the measured edge of absorption, by our tests."], "caution": "Some of these results are doubtful; see the notes after them.", "values": {"conductivity_W_per_m_K": 2.1, "conductivity_by_axis_W_per_m_K": {"a": 2.2, "b": 1.8, "c": 2.4}, "principal_conductivities_W_per_m_K": [1.8, 2.1, 2.4], "isotopically_pure_conductivity_W_per_m_K": 2.1, "conductivity_in_100_nm_grains_W_per_m_K": 2.0, "conductivity_by_axis_within_one_100_nm_grain_W_per_m_K": {"a": 2.1, "b": 1.7, "c": 2.2}, "frequency_below_which_heat_is_carried_in_100_nm_grains_cm-1": {"50%": 123, "90%": 527}, "percent_of_heat_by_the_lowest_three_branches_in_100_nm_grains": 47, "lattice_thermal_diffusivity_mm2_per_s": 0.56, "isochoric_heat_capacity_MJ_per_m3_K": 3.75, "heat_carriers": {"median_free_path_nm": 2.8, "median_speed_km_per_s": 3.3, "median_lifetime_ps": 0.92, "percent_of_heat_capacity_that_carries_half_the_heat": 1.1}, "frequency_below_which_heat_is_carried_cm-1": {"50%": 105, "90%": 494}, "percent_of_heat_by_frequency_cm-1": {"0 to 100": 47, "100 to 200": 23, "200 to 300": 10, "300 to 400": 6, "400 to 500": 4, "500 to 600": 2, "600 to 700": 1, "700 to 800": 3, "over 800": 3}, "percent_of_heat_by_branch": {"1": 21, "2": 17, "3": 14, "4": 4, "5": 4, "6": 2, "7 to 60": 37}, "modes_that_carry_the_most_heat": [{"branch": 1, "at": "q = (0, 0, 1/5)", "equivalent_wavevectors": 2, "frequency_cm-1": 37, "speed_km_per_s": 4.0, "lifetime_ps": 20, "percent_of_heat": 6.3}, {"branch": 3, "at": "q = (1/9, 0, −1/5)", "equivalent_wavevectors": 2, "frequency_cm-1": 81, "speed_km_per_s": 8.4, "lifetime_ps": 2.5, "percent_of_heat": 3.6}, {"branch": 2, "at": "q = (0, 1/7, 0)", "equivalent_wavevectors": 2, "frequency_cm-1": 36, "speed_km_per_s": 4.0, "lifetime_ps": 10, "percent_of_heat": 3.4}, {"branch": 3, "at": "q = (0, 0, 1/5)", "equivalent_wavevectors": 2, "frequency_cm-1": 72, "speed_km_per_s": 7.8, "lifetime_ps": 2.1, "percent_of_heat": 2.6}, {"branch": 2, "at": "q = (0, 1/7, 1/5)", "equivalent_wavevectors": 4, "frequency_cm-1": 57, "speed_km_per_s": 4.6, "lifetime_ps": 3.5, "percent_of_heat": 2.5}, {"branch": 1, "at": "q = (0, 1/7, 0)", "equivalent_wavevectors": 2, "frequency_cm-1": 32, "speed_km_per_s": 3.8, "lifetime_ps": 6.7, "percent_of_heat": 1.9}, {"branch": 1, "at": "q = (1/9, 1/7, −1/5)", "equivalent_wavevectors": 4, "frequency_cm-1": 47, "speed_km_per_s": 3.5, "lifetime_ps": 4.6, "percent_of_heat": 1.9}, {"branch": 1, "at": "q = (1/9, 0, −1/5)", "equivalent_wavevectors": 2, "frequency_cm-1": 39, "speed_km_per_s": 4.1, "lifetime_ps": 5.2, "percent_of_heat": 1.8}], "heat_capacity_weighted_anharmonic_linewidth_percent_of_frequency": 6.4, "cubic_forces_at_classical_thermal_displacements_percent_of_harmonic": 19, "four_phonon_percent_of_heat_carrying_phonons_scattering": 20, "tunnelling_percent_of_conductivity": 40}, "structure": {"cell": {"a": 4.433, "b": 5.65, "c": 8.614, "beta": 119.54}, "sites": [["Zn", "2a", 0, 0, 0], ["Ti", "2d", 0.5, 0, 0.5], ["B", "4e", 0.2483, 0.1294, 0.7472], ["O", "4e", 0.0642, 0.6735, 0.904], ["O", "4e", 0.2742, 0.1959, 0.9081], ["O", "4e", 0.4766, 0.5385, 0.7628]], "relaxed_in": "r²SCAN", "starting_structure": "a calculated one from the Open Quantum Materials Database"}, "ground_state": {"method": "r²SCAN", "program": "dft", "energy_above_hull_meV_per_atom": 72, "magnetic_order": "none"}, "notes_on_the_results": {"notes": ["The direction of the lowest principal value lies along b.", "The conductivity would be 23% higher without four-phonon scattering, and unchanged in the relaxation-time approximation.", "Our own correction for the longest sound waves, which phono3py's mesh samples poorly, gives 9% of the conductivity.", "The grains' walls are taken to scatter every phonon. The conductivity in grains includes 0.84 W/(m K) of tunnelling, which was calculated again with the walls' scattering added to the modes' widths. The values by axis within one grain include tunnelling.", "Tunnelling isn't calculated again for the mean values without four-phonon scattering and with one isotope of each element, but is held at 0.84 W/(m K).", "By the fitted force constants, the lowest optical mode at Γ is 87 cm⁻¹, with 89% of its kinetic energy on Zn; and the lowest mode of the waves that double the cell, at q = (0, 0, 1/2), is 82 cm⁻¹, moving the atoms mostly along b, with 50% of its kinetic energy on Zn, 27% on O (11% on O1) and 18% on Ti. A mode can be low because its atoms are heavy, so these shares needn't show which atom is held most loosely.", "At 600 K its phonons are strongly damped. Heat then also shifts their frequencies, which is left out, and can change the value by a third or more.", "A separate calculation of its harmonic spectrum, by frozen waves, found no imaginary mode at its own wavevectors."]}, "run_times": {"this_property": ["Drawing of randomly displaced supercells: 2 s on 4 vCPUs (AMD EPYC).", "r²SCAN single point, 24 runs: from 10 s (60 atoms, 6 k-points) to 28 s (60 atoms, 2×2×2 k-mesh) on 4 vCPUs (Intel Xeon), summing to 8.1 min.", "r²SCAN single point, 50 runs: from 4 s (100 atoms, 4 k-points) to 27 s (100 atoms, 2×2×2 k-mesh) on 16 vCPUs, summing to 8.7 min.", "r²SCAN DFPT permittivity and Born charges with their ground state (20 atoms, 48 k-points, further k-points of its own for the field's response): 12 s on 16 vCPUs (Intel Xeon).", "phono3py and FourPhonon, phonon Boltzmann transport with three-phonon scattering and randomly sampled four-phonon processes, after a fit of force constants to given forces (20 atoms, 315 three-phonon q-points): 4.0 min on 16 vCPUs (Intel Xeon).", "Together these used 4.0 vCPU-hours."]}}